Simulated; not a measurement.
{"property": "capture of carriers at a defect's level", "host": "α-Al₂O₃", "formula": "Al2O3", "space_group": "R-3c", "defect": "Ge on a site of Al next to N on a site of O", "symbol": "Ge_Al–N_O", "level": "(0/-1)", "series": ["Capture at the levels of Ge_Al–N_O in α-Al₂O₃", "Capture at the (0/-1) level of Ge_Al in α-Al₂O₃, alone and with a neighbouring defect", "Capture at the (0/-1) level of N_O in α-Al₂O₃, alone and with a neighbouring defect"], "method": "Every value is calculated by DFT, and not measured, in our plane-wave PAW DFT code. Each is under its method's name: the screened hybrid HSE06; DD-r²SCAN, which is r²SCAN with a share of 1/ε∞ = 0.322 of unscreened exact exchange; the middle-range hybrid HISS; or plain r²SCAN, whose gap is too narrow. The cell has 190 sites, on r²SCAN's lattice, with one mean-value k-point and smooth cutoffs centred on 510 eV (HSE06 and HISS) and 540 eV (DD-r²SCAN and r²SCAN). Each charge's start came from a search of many sites, shapes and spins in r²SCAN and HSE06, on an earlier build. HSE06 relaxed those starts. To find two states that a downhill path joins, one charge's structure is then given the other charge and relaxed. Each method relaxed both states at those spins, and followed each along the line through the minima, with closed shells kept unpolarised. Lower electronic states were searched for at both minima's structures, and not at the other points. The points take a looser SCF tolerance than the default, which moved a test's energy by under 0.2 meV. Where the carrier leaves its orbital on the defect, the difference of the two curves is extended as a straight line. Levels have Kumagai and Oba's correction (Phys. Rev. B 89, 195205), and count from that method's own band edges. The ions beyond the cell are added, as a second vibration that a point charge displaces, to the relaxation energies, Huang–Rhys factors, light, barriers and cross-sections. Cross-sections follow Alkauskas, Yan and Van de Walle (Phys. Rev. B 90, 075202), on each method's anharmonic curves. All take HSE06's electron–phonon coupling with the bands within 26 meV of the edge, uncorrected for the cell's charge, and a point charge's Sommerfeld factor at HSE06's harmonic mean mass. That analysis is by our own code. There is no spin–orbit coupling, dispersion term, vibrational entropy or narrowing of the gap by vibrations.", "lab_check": {"result": "This kind missed most of the marks that were set before it was compared with measurements. Only its levels passed. The figures are HSE06's, mostly for Si, Ge and GaN, and no gate oxide or silicon nitride was checked.", "levels": "Passed in HSE06 and DD-r²SCAN, and missed in the other two. 55 of 57 were found, and missed by 0.13 eV on average (10% of the gap), and by up to 0.67. DD-r²SCAN's missed by 0.13, HISS's by 0.18 and r²SCAN's by 0.28. Differences within a host missed by 0.14 eV, which is 90% of their mean size, though those over 0.2 eV had the right sign in 93% of pairs. The only three in oxides (Ga₂O₃ and ZnO) were all about 0.4 eV too shallow (34 to 71% of their depth). HSE06's gaps of GaN and AlN are 8% too narrow, and the other hybrids' 5 to 16% too wide. Oxides' gaps may be further off.", "relaxation_energies": "Missed. 20 were too large by 0.17 eV on average (53% of the measured mean), as an offset and not a factor, and the other hybrids' were larger still. In GaN about 0.07 eV of that comes from how the measured ones are defined. Changes within a host were good to 28%, and those over 0.1 eV had the right sign in 96% of pairs. Ten phonon energies were 37% too low, largely as they leave out the ions beyond the cell.", "light": "Missed. All 16 energies were too low, by 0.45 eV on average (17%; DD-r²SCAN's missed by 12% and HISS's by 11%) and by up to 1.3 in ZnO, though changes over 0.2 eV within a host all had the right sign. Ten widths in GaN were within 11% on average, but their order was unreliable.", "cross_sections": "Missed badly. 30 of 44 got a value. The 16 that release under three times their relaxation energy were off by a median factor of 10, and by up to 10⁵. The other 14 were off by a median factor of about 6,000, and by up to 10¹⁰ or more, nearly all too low, as were all 7 at attractive centres.", "barriers": "Missed. The cross-sections' own had a value for only 11, which missed by 0.02 eV on average, or as much as their size. Of the 16 classical barriers on the curves, 8 were under 0.1 eV, and the rest were 0.12 to 2.3 eV. So a high barrier or a small cross-section here doesn't show that the real capture is slow."}, "known_error": "A random sample, of 69 levels of 25 defects, was repeated in HSE06 in a cell about twice as large, at one k-point. In gaps over 2 eV the levels moved by 0.3% of the gap on average, the relaxation energies by 1.5% of their mean and the barriers by 5% of theirs. In narrower gaps those were 1.3%, 7% and 27%, the last mostly in a few cases. Cross-sections typically moved under twofold, but at worst by over 10⁵ (in Ge). By the later, fuller set of those repeats, about one in nine distances between the minima, and one in seven Huang–Rhys factors, moved by 10% or more. Searching 26 crossings in all coordinates changed their barriers by about 20% of their mean, and lowered 5 by over 0.1 eV. In a small cell, VASP's HSE06 repeated 172 sums of the two relaxation energies to 0.3% of their mean in the wider gaps, and to 0.5% in the narrower. In one more it ended in another electronic state, and was 55% higher. A barrier that rests on an extended curve is rough. Searching 61 defects again, with three times the random moves, found a lower state at 7 of their 183 stable charges (4%).", "definitions": "Q is the mass-weighted distance along the straight line from the higher charge's minimum (x = 0) to the lower's (x = 1). A charge's relaxation energy is its energy at the other's structure above its own minimum. Its phonon energy is from the cell's curvature along Q about that minimum, and its Huang–Rhys factor counts the phonons in its relaxation. A barrier on the curves is the least classical energy at which the two states meet, with the carrier at its band's edge. Tunnelling or a crossing off the line can make a real activation energy far lower, and a repulsive centre's field adds to it. Marcus's is (released − λ)²/4λ, for the mean relaxation energy λ, where the two are within twofold. A capture is inverted if it releases more than the final charge's relaxation energy. Light's energies are vertical ones, between the level and that band's edge. They're given where they lie in the gap and both charges keep the carrier on the defect, and don't show that it glows. A width is at half height, for a Gaussian. It takes one vibration along the line for all those in the cell, and so is narrower than they would give wherever soft and stiff ones both take part. A cross-section is for direct capture by many phonons alone, into one final structure, and is the coefficient over √(3kT/m), with the density-of-states mass. It leaves out capture through excited or hydrogen-like states, other vibrations, Auger capture and light, so a real one can be far larger. The carrier is taken to be in its band, though many oxides trap holes by themselves. A host's atom between the sites, with an empty site beside it, has sometimes just swung aside by about 1 Å, with its bonds whole. A small v is a vacancy.", "notes_with_values_in_HSE06_unless_they_name_another_method": ["Some of these results are doubtful; see the notes after them."], "band_gap_eV": {"HSE06": 8.11, "DD-r²SCAN": 10.15, "HISS": 9.45, "r²SCAN": 7.15}, "level_above_valence_band_eV": {"HSE06": 6.57, "DD-r²SCAN": 7.72, "HISS": 7.32, "r²SCAN": 5.71}, "distance_between_the_minima_u½Å": {"HSE06": 2.18, "DD-r²SCAN": 2.44, "HISS": 2.35, "r²SCAN": 2.18}, "longest_move_of_an_atom_Å": {"HSE06": 0.24, "DD-r²SCAN": 0.27, "HISS": 0.26, "r²SCAN": 0.24}, "part_of_each_relaxation_energy_from_ions_beyond_the_cell_eV": 0.39, "states": [{"charge": 0, "net_spin_μB": 0, "structure_in_HSE06": "One Ge lies on a 6-fold site of Al, with 1 N at 1.79 Å and 5 O at 1.87 to 2.03 Å. One N lies on a 4-fold site of O, with 1 Ge at 1.79 Å and 3 Al at 1.85 to 1.93 Å. Those two atoms are 1.79 Å apart.", "relaxation_energy_eV": {"HSE06": 1.97, "DD-r²SCAN": 2.17, "HISS": 2.15, "r²SCAN": 1.91}, "phonon_energy_meV": {"HSE06": 58, "DD-r²SCAN": 56, "HISS": 58, "r²SCAN": 57}, "Huang_Rhys_factor": {"HSE06": 31.0, "DD-r²SCAN": 35.0, "HISS": 34.0, "r²SCAN": 30.0}}, {"charge": -1, "net_spin_μB": 1, "structure_in_HSE06": "One Ge lies on a 6-fold site of Al, with 1 N at 1.78 Å and 5 O at 1.98 to 2.39 Å. One N lies on a 4-fold site of O, with 1 Ge at 1.78 Å and 3 Al at 1.84 to 1.93 Å. Those two atoms are 1.78 Å apart.", "relaxation_is_a_rough_one_from_an_extended_curve_in": "HSE06 and r²SCAN", "relaxation_energy_eV": {"HSE06": 2.03, "DD-r²SCAN": 2.31, "HISS": 2.29, "r²SCAN": 1.95}, "phonon_energy_meV": {"HSE06": 53, "DD-r²SCAN": 51, "HISS": 52, "r²SCAN": 53}, "Huang_Rhys_factor": {"HSE06": 34.0, "DD-r²SCAN": 41.0, "HISS": 40.0, "r²SCAN": 33.0}}], "electron_capture": {"reaction": "Ge_Al–N_O(0) + e⁻ → Ge_Al–N_O(-1)", "centre": "neutral", "energy_released_eV": {"HSE06": 1.54, "DD-r²SCAN": 2.43, "HISS": 2.13, "r²SCAN": 1.44}, "barrier_rests_on_an_extended_curve_in": "HSE06, DD-r²SCAN and r²SCAN", "barrier_on_the_curves_eV": {"HSE06": 0.03, "DD-r²SCAN": 0.0, "HISS": 0.0, "r²SCAN": 0.04}, "Marcus's_barrier_eV": {"HSE06": 0.03, "DD-r²SCAN": 0.0, "HISS": 0.0, "r²SCAN": 0.03}, "emitted_light_eV": {"DD-r²SCAN": 0.12}, "absorbed_light_that_frees_the_carrier_eV": {"HSE06": 3.51, "DD-r²SCAN": 4.6, "HISS": 4.28, "r²SCAN": 3.35}, "direct_multiphonon_cross_section_at_300_K_cm²": {"HSE06": 3.5e-14, "DD-r²SCAN": 1.1e-13, "HISS": 9.3e-14, "r²SCAN": 3.1e-14}, "its_range_among_the_hybrids_in_decades": 0.5, "in_HSE06": {"coupling_eV_per_u½Å": 0.15, "coupling_taken_at": "Ge_Al–N_O(-1)", "Sommerfeld_factor_at_300_K": 1.0, "coefficient_at_300_K_cm³_per_s": 6.7e-07, "cross_section_cm²": {"150 K": 4.9e-14, "450 K": 3e-14}, "its_activation_energy_near_300_K_eV": -0.01}}, "hole_capture": {"reaction": "Ge_Al–N_O(-1) + h⁺ → Ge_Al–N_O(0)", "centre": "attractive", "energy_released_eV": {"HSE06": 6.57, "DD-r²SCAN": 7.72, "HISS": 7.32, "r²SCAN": 5.71}, "barrier_on_the_curves_eV": {"HSE06": "over 2.5", "DD-r²SCAN": "over 2.5", "HISS": "over 2.5", "r²SCAN": "over 2.5"}, "Marcus's_barrier_eV": {"HSE06": "over 2.5", "DD-r²SCAN": "over 2.5", "HISS": "over 2.5", "r²SCAN": 1.85}, "emitted_light_eV": {"HSE06": 4.6, "DD-r²SCAN": 5.55, "HISS": 5.17, "r²SCAN": 3.8}, "its_width_at_0_K_eV": {"HSE06": 0.79, "DD-r²SCAN": 0.8, "HISS": 0.8, "r²SCAN": 0.77}, "absorbed_light_that_frees_the_carrier_eV": {"DD-r²SCAN": 10.03}, "doubts_on_the_cross_section": "In HSE06 the capture releases over three times its relaxation energy, where one vibration gives far too little, and other routes usually take over. An attractive centre often captures much faster through its hydrogen-like states.", "direct_multiphonon_cross_section_at_300_K_cm²": {"HSE06": "under 1e-24", "DD-r²SCAN": "under 1e-24", "HISS": "under 1e-24", "r²SCAN": "under 1e-24"}, "in_HSE06": {"coupling_eV_per_u½Å": 0.0079, "coupling_taken_at": "Ge_Al–N_O(-1)", "Sommerfeld_factor_at_300_K": 15.0}}, "agreement_between_methods": {"the_level_lies": {"in the gap's upper half": "HSE06, DD-r²SCAN, HISS and r²SCAN"}, "the_lower_barrier_on_the_curves_is": {"the electron's": "HSE06, DD-r²SCAN, HISS and r²SCAN"}, "the_electron's_capture_is": {"not inverted": "HSE06, HISS and r²SCAN", "inverted": "DD-r²SCAN"}, "the_hole's_capture_is": {"inverted": "HSE06, DD-r²SCAN, HISS and r²SCAN"}, "range_of_λ_among_the_hybrids_as_percent_of_its_mean": 11}, "atoms_in_HSE06": {"orbital_that_takes_the_carrier": "By Löwdin's projections at x = 0.5 and one k-point, which can make like atoms differ, it has 48% on Ge1 (mostly s), 8% on O5 (mostly p), 8% on O1 (mostly p), 8% on O2 (mostly p) and 7% on N1 (mostly p), and 2% on the half of the atoms that is furthest from the defect.", "bonds_and_near_distances_that_change_most_Å_from_0_to_-1": ["O5–Ge1 2.032 → 2.387", "O3–Ge1 2.016 → 2.209", "O4–Ge1 2.017 → 2.203", "O1–Al4 2.012 → 1.885", "O1–Ge1 1.869 → 1.981", "O2–Ge1 1.873 → 1.979"], "columns": "atom | place at x = 0, in Å from the defect's middle | move to x = 1, in Å | moments at x = 0 and 1, in μB | Bader charges likewise", "nearest_atoms": ["Ge1 | -0.81 0.06 -0.38 | 0.03 0.00 0.14 | 0.00 0.39 | 2.47 1.83", "N1 | 0.81 -0.06 0.38 | 0.08 -0.01 0.03 | 0.00 0.09 | -2.12 -2.12", "Al1 | 1.52 1.43 1.22 | 0.01 0.02 0.01 | 0.00 0.01 | 2.57 2.57", "O1 | -1.62 1.55 0.38 | -0.02 0.14 0.08 | 0.00 0.10 | -1.59 -1.62", "O2 | -1.80 -1.33 0.39 | -0.05 -0.13 0.06 | 0.00 0.10 | -1.59 -1.62", "Al2 | 1.53 -1.30 -0.91 | -0.01 0.00 -0.02 | 0.00 0.00 | 2.58 2.58", "Al3 | 1.50 -1.28 1.71 | 0.02 -0.01 0.01 | 0.00 0.01 | 2.58 2.58", "O3 | -0.16 1.34 -1.79 | 0.02 0.07 -0.07 | 0.00 0.06 | -1.63 -1.66", "O4 | -0.14 -1.21 -1.80 | 0.06 -0.05 -0.06 | 0.00 0.05 | -1.64 -1.66", "O5 | -2.31 0.06 -1.75 | -0.14 -0.04 -0.19 | 0.00 0.09 | -1.62 -1.68", "Al4 | -0.85 2.82 1.74 | -0.01 0.02 0.00 | 0.00 0.01 | 2.59 2.59"]}, "curves_in_HSE06": {"columns": "x | Q in u½Å | the cell's energy in eV above its own minimum, of Ge_Al–N_O(0) | of Ge_Al–N_O(-1). Brackets mark a point that the curve leaves out, as one charge's electrons are changing their state there or before it, and a dash one that wasn't obtained.", "points": ["-1.02 | -2.21 | 2.638 | –", "-0.78 | -1.69 | 1.430 | –", "-0.53 | -1.16 | 0.626 | (2.599)", "-0.28 | -0.61 | 0.163 | (2.085)", "0.00 | 0.00 | 0.000 | (1.551)", "0.25 | 0.54 | 0.113 | 0.923", "0.50 | 1.09 | 0.431 | 0.411", "0.75 | 1.63 | 0.925 | 0.102", "1.00 | 2.18 | 1.574 | 0.000", "1.29 | 2.81 | 2.511 | 0.134", "1.62 | 3.53 | 3.770 | 0.590", "1.97 | 4.28 | 5.292 | 1.390", "2.34 | 5.09 | 7.139 | 2.590"]}, "host_crystal": {"primitive_cell_Å": ["-4.7596 0.0000 0.0000", "2.3798 -4.1219 0.0000", "-2.3798 1.3740 4.3321"], "supercell_matrix": [[-2, -3, -1], [0, 2, -1], [3, 0, -1]], "nearest_image_Å": 12.7, "means_over_directions_in_r²SCAN": {"optical_permittivity": 3.1, "static_permittivity": 10.1, "mean_longitudinal_optical_phonon_meV": 108}, "masses_of_one_band_and_valley_in_HSE06": {"electron": {"density_of_states": 0.38, "harmonic_mean": 0.38}, "hole": {"density_of_states": 2.1, "harmonic_mean": 0.9}}}, "notes_on_the_results": {"notes_with_values_in_HSE06_unless_they_name_another_method": ["Ge_Al–N_O(-1) is never the lowest charge (a negative U), by at least 0.15 eV: 0 and -2 are equal at 6.42 eV from the valence band's edge."]}, "run_times": ["HSE06 relaxation and search for lower electronic states in our DFT code, 3 runs (190 atoms): 18 to 25 s each on one H100.", "HSE06 in our DFT code: both charges' relaxations, the points of both curves, and the searches for lower electronic states (190 atoms): 157 s on one H100.", "HSE06 relaxation of the perfect supercell, and band edges in the primitive cell, in our DFT code (190 atoms): 22 s on one H200.", "HSE06 electron–phonon couplings with the band edges in our DFT code (190 atoms): 104 s on one H100.", "DD-r²SCAN in our DFT code: both charges' relaxations, the points of both curves, and the searches for lower electronic states (190 atoms): 175 s on one H100.", "DD-r²SCAN relaxation of the perfect supercell, and band edges in the primitive cell, in our DFT code (190 atoms): 14 s on one H200.", "HISS in our DFT code: both charges' relaxations, the points of both curves, and the searches for lower electronic states (190 atoms): 259 s on one H100.", "HISS relaxation of the perfect supercell, and band edges in the primitive cell, in our DFT code (190 atoms): 28 s on one H200.", "r²SCAN in our DFT code: both charges' relaxations, the points of both curves, and the searches for lower electronic states (190 atoms): 591 s on 32 vCPUs (AMD EPYC 9755).", "r²SCAN relaxation of the perfect supercell, and band edges in the primitive cell, in our DFT code (190 atoms): 12 s on 32 vCPUs (AMD EPYC)."]}